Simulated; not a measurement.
{"formula": "BaCu4S3", "space_group": "Cmcm", "property": "point defect", "of": {"defect": "Co on Cu's site", "site": ["Cu", "8f", 0, 0.5026, 0.1267]}, "method": {"name": "HSE06 supercell at one k-point, with the atoms held where r²SCAN left them after a search in PBEsol, and corrected for its size", "program": "VASP 6.6.1, with our DFT code for the band gap and the permittivities, and pydefect 0.10.1 for the correction", "known_error": "Twelve levels of V to Ni in five semiconductors, none an oxide or halide, lay 0.2 eV too near the valence band on average and up to 0.75."}, "notes": ["Where Co has a partly filled d or f shell, its levels are less sure, since its structures and spins come from semilocal functionals, and a hybrid too can misplace such a shell.", "Only the nearest neighbours are listed, so longer bonds may be left out.", "The remaining notes are on the crystal's structure and ground state.", "r²SCAN puts Cu's and Ag's filled d levels too high, so such a compound's gap is typically 0.6 to 1.1 eV too narrow, and can close."], "caution": "Some of these results are doubtful; see the notes after them.", "structure": {"cell": {"a": 3.93, "b": 14.476, "c": 10.099}, "sites": [["Ba", "4c", 0, 0.2544, 0.25], ["Cu", "8f", 0, 0.092, 0.5218], ["Cu", "8f", 0, 0.5026, 0.1267], ["S", "4c", 0, 0.9422, 0.25], ["S", "8f", 0, 0.3504, 0.5513]], "relaxed_in": "r²SCAN", "starting_structure": "a measured one from the Crystallography Open Database"}, "values": {"host_band_gap_eV": 0.88, "stable_charges": [1, 0], "transition_levels": [{"charges": "+1/0", "above_valence_band_eV": 0.36, "below_conduction_band_eV": 0.52}]}, "ground_state": {"method": "r²SCAN", "program": "our DFT code", "energy_above_hull_meV_per_atom": 9, "magnetic_order": "none"}, "notes_on_the_results": {"notes": ["The perfect crystal gains by a distortion that a defect or a carrier set off in another calculation, so it is probably unstable at 0 K, and these numbers are for the undistorted form.", "Charges from +4 to −2 were calculated, in a supercell of 80 atoms whose images lie 10.1 Å apart. There, at one mean-value k-point, away from Γ, VASP relaxed 42 defect structures with PBEsol, and then, with r²SCAN, the best at each charge that the defect held. A relaxation stops, often at its first step in the second functional, once it is predicted to gain under 4 meV more in the first or 8 meV in the second, and that gain is counted. One that runs out of steps may have up to 50 meV left. The size correction (after Kumagai and Oba) uses a static permittivity of 14 to 29 by axis, from our DFT code's perturbation theory with r²SCAN. That functional gives this crystal a direct gap of only 0.46 eV, so the permittivity is a rough one, from a coarse k-mesh that avoids the points of high symmetry. Of two sites it is on the one that is lowest at a charge of +2, by 0.38 eV in PBEsol. Its other charges were started only there, and on another site its levels may differ.", "VASP then ran HSE06 on two of the defect's structures and on the perfect cell, with the atoms held. Those are the states that were stable in r²SCAN or might become so, with any other spin that lay lowest in PBEsol but that neither of the two could hold, and the hybrid hasn't tested any other charge. The valence-band top is the perfect cell's highest level, moved by r²SCAN's step from its k-point to the true top, and the gap of 0.9 eV is HSE06's by our DFT code.", "As the Fermi level rises through the gap, the defect's charge goes from +1 to 0. (+1/0) lies 0.36 eV above the valence-band top and 0.52 eV below the conduction-band bottom. No negative state was found to be stable in the gap.", "Counting from the valence-band top, the study from r²SCAN's energies, in the same gap, has (+1/0) at 0.47 eV.", "At a charge of +1, with three unpaired electrons and 84% of the atoms' spin on one Co, it has 4 S at 2.32 to 2.41 Å and 4 Cu at 2.50 to 2.67 Å, where Cu had 3 S at 2.26 to 2.48 Å and 4 Cu at 2.49 to 2.62 Å, and lies 0.3 Å off the site. At a charge of 0, with two unpaired electrons and 95% of the atoms' spin on one Co, it has 3 S at 2.25 to 2.45 Å and 6 Cu at 2.52 to 2.71 Å, where Cu had 3 S at 2.26 to 2.48 Å and 6 Cu at 2.49 to 2.79 Å."]}, "run_times": {"this_property": ["Our DFT code, r²SCAN single point (16 atoms, 48 k-points): 18 s on 4 vCPUs (AMD EPYC).", "Our DFT code, HSE06 single point with band energies (16 atoms, 81 k-points, bands at 1 k-point): 3.9 min on 16 vCPUs (AMD EPYC).", "Our DFT code, HSE06 single point (16 atoms, 81 k-points): 3.2 min on 16 vCPUs (AMD EPYC).", "Our DFT code, r²SCAN single point with band energies (16 atoms, 81 k-points, bands at 4 k-points): 20 s on 4 vCPUs (AMD EPYC).", "Our DFT code, r²SCAN DFPT permittivity and Born charges with their ground state (16 atoms, 48 k-points): 6.2 min on 16 vCPUs (AMD EPYC).", "Our DFT code, r²SCAN DFPT Γ-point phonons with their ground state (16 atoms, 48 k-points): 50 min on 16 vCPUs (AMD EPYC).", "pydefect, finite-size charge corrections, 43 runs: 2 to 5 s each on 4 vCPUs (AMD EPYC), summing to 2.2 min.", "Its runs, timed or not, include those on the perfect crystal, and the semilocal search for the defect's structures."]}}